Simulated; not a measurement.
{"formula": "BaIr2GeP", "space_group": "I4mm", "property": "Bader charges", "method": {"name": "r²SCAN, with Bader's analysis of the density", "program": "our DFT code", "known_error": "In our tests on over 100 crystals, our DFT code's and VASP's mean charges of an element differed by 0.01 e in the median, and by about 0.3 e at most, in perchlorates, where our DFT code's match a calculation with all the electrons."}, "notes": ["A Bader charge is not an oxidation state: in a salt it's usually smaller, and in an alloy it also counts how the atoms share the space.", "Our own script averages the atoms' charges, and gives any maximum of the density on a bond between two like atoms of a non-metal or metalloid to those atoms.", "Electrons between the atoms, as in an electride, count as an atom's unless the density has a maximum there.", "The values leave out spin–orbit coupling."], "values": {"mean_charges_e": {"Ba": 1.33, "Ir": -0.55, "Ge": 0.01, "P": -0.24}, "mean_basin_volumes_Å3": {"Ba": 26.2, "Ir": 20.1, "Ge": 20.3, "P": 18.1}}, "structure": {"cell": {"a": 4.036, "c": 12.884}, "sites": [["Ba", "2a", 0, 0, 0], ["Ir", "4b", 0, 0.5, 0.2365], ["Ge", "2a", 0, 0, 0.3484], ["P", "2a", 0, 0, 0.6475]], "relaxed_in": "r²SCAN", "starting_structure": "a calculated one from the Open Quantum Materials Database"}, "ground_state": {"method": "r²SCAN", "program": "our DFT code", "energy_above_hull_meV_per_atom": 0, "magnetic_order": "none"}, "run_times": {"this_property": ["Our DFT code, r²SCAN single point with Bader charges (5 atoms, 864 k-points): 23 s on 4 vCPUs (AMD EPYC)."]}}